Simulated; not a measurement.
{"property": "adsorption energy", "adsorbate": "Sn(NMe2)4", "adsorbate_name": "tetrakis(dimethylamido)tin", "adsorbate_formula": "C8H24N4Sn", "surface": "Ru(0001), with a full layer of H in fcc hollows", "series": ["Adsorption of the compounds M(NMe2)4 on Ru(0001), with a full layer of H in fcc hollows, changing the central atom M", "Adsorption of Sn(NMe2)4 on Ru(0001), changing how the surface is ended"], "definition": "The energy of the slab with one adsorbate, less those of the relaxed clean slab and the free adsorbate, so that a negative one means binding. It has no zero-point, thermal or spin–orbit term.", "method": "Plane-wave PAW DFT, with a dipole correction and Gaussian smearing of 0.2 eV, extrapolated to none. r²SCAN+rVV10 relaxed the slabs at a cutoff of 570 eV with a shifted 2×2 mesh, and their energies are single points with a shifted 3×3 mesh. rev-vdW-DF2 and vdW-DF2 each relaxed the lowest structure and its references again, with no search of its own (so a looser form may be lower in it) and with the slab scaled to its own lattice, at 510 eV (570 for vdW-DF2). The free adsorbate is in a box, at Γ with 0.01 eV of smearing, relaxed from a conformer that the learned potential OrbMol chose. The DFT code's cutoffs are the middle of a smooth edge, and its single points have its search for lower electronic states. The slab's runs have no spin.", "slab": "The slab was cut from the bulk crystal, with 4 atomic layers. The lowest 2 are held at the bulk's places. Its cell has 64 Ru and 16 H, and one adsorbate on one side, which is 0.99 per nm².", "search": "The learned potential PET-MAD with D3 and another learned potential proposed poses from 240 starts and 48 further moves. DFT took a few steps in 10 trials, and went on to relax 5. The search was for the whole molecule, and didn't look for its reactions, whose products may lie much lower. Starts were put in contact, so a barrier may lie between the gas and a structure here.", "known_errors": "This sort of face wasn't checked against measurements. On others r²SCAN+rVV10 mostly bound small adsorbates too strongly, with mean errors of 23% for atoms, radicals and CO on bare metals, 31% for other molecules there and 41% on bare conducting compounds. Against the RPA on its own structures, on Cu, Ru, Mo and TiN, r²SCAN+rVV10 bound molecules more strongly by 0.42 eV on average (44%, in 38 cases), and atoms and radicals by 0.45 eV (12%, in 17). rev-vdW-DF2 did so by 21% and 13%. In 70 random cases, two searches that were at least as thorough as this one differed by over 0.05 eV in five (by up to 1.2 eV, or about 50%), and in a sixth only one of them found a minimum with the molecule whole. So a lower structure is missed in a few per cent or more. In 25 cases, 1.3 to 2 times the area moved the energy by 0.02 eV on average (1%), and 0.19 at most. On ten metallic faces two more held layers moved CO's and O's energies by 0.06 eV on average (2%), and by 0.13 at most.", "adsorption_energy_eV": {"r²SCAN+rVV10": -1.05, "rev-vdW-DF2": -0.87, "vdW-DF2": -0.8}, "agreement": "The 3 functionals agree on the sign. They span 0.25 eV, or 24% of r²SCAN+rVV10's value.", "lower_product_from_another_start": {"about": "So in r²SCAN+rVV10 the whole adsorbate is at best metastable. The barrier to this wasn't calculated and may be high, and other products may lie lower.", "binding": "It is split into C6H18N3Sn (bonded to the surface's Ru) and C2H7N (with H from the slab, with no bond to the surface). Within the adsorbate 1 Sn–N bond opened. Within the slab 5 Ru–H bonds opened and 2 Ru–H bonds formed.", "energy_from_the_same_zero_eV": {"r²SCAN+rVV10": -2.25, "rev-vdW-DF2": -2.04, "vdW-DF2": -1.95}}, "log10_of_the_desorption_rate_per_s": {"about": "Only an estimate, which takes the binding energy for the barrier. Its prefactor of 1e16 per second is assumed, and could be off by two or three powers of ten. Each 0.1 eV of error in the energy is about another, and r²SCAN+rVV10 mostly binds too strongly, so the true rate is probably higher, and may lie outside the range. A reaction may come first.", "150 °C": {"r²SCAN+rVV10": 3, "range_over_the_functionals": [3, 6]}, "300 °C": {"r²SCAN+rVV10": 7, "range_over_the_functionals": [7, 9]}}, "in_r²SCAN+rVV10": {"geometry": {"about": "A bond here is a distance within 0.4 Å of the sum of two covalent radii, or 0.3 Å with H.", "binding": "No atom of it is within bonding distance of the surface, and it has no ordinary hydrogen bond.", "pair_that_comes_nearest_to_a_bond_ang": {"adsorbate H to surface Ru": 3.02}, "height_of_its_lowest_N_over_the_outermost_Ru_ang": 3.45, "its_most_changed_bonds_free_and_adsorbed_ang": {"Sn–N": [[2.033, 2.06], [2.033, 2.059], [2.033, 2.049], [2.033, 2.035]]}, "largest_move_in_the_slab_but_for_H_ang": {"Ru": 0.02}, "shortest_distance_to_its_periodic_images_ang": 3.35}, "parts_of_the_energy_eV": {"straining_the_slab": 0.02, "straining_the_adsorbate": 0.39, "between_its_periodic_images_without_the_slab": -0.05, "joining_the_two_in_those_shapes": -1.41}, "rVV10's_term_within_the_whole_eV": -1.01, "bader_charges_e": {"net_on_the_adsorbate's_atoms": 0.1}, "dipole_of_the_free_adsorbate_debye": 0.0, "work_function_clean_and_covered_eV": [5.08, 4.03], "d_band_centre_of_the_clean_site_from_the_fermi_level_eV": {"Ru": -1.82}, "other_relaxed_structures": [{"binding": "No atom of it is within bonding distance of the surface, and it has no ordinary hydrogen bond.", "energy_from_the_same_zero_eV": -1.0}, {"binding": "Its Sn is bonded to 1 Ru of the surface; 2 of its N are each bonded to 1 Ru of the surface.", "closest_bonds": ["adsorbate Sn (which had bonds to 4 N) to surface Ru (which had 3 H among its neighbours), 2.76 Å", "adsorbate N (which had bonds to 2 C and 1 Sn) to surface Ru (which had 3 H among its neighbours), 2.33 Å"], "energy_from_the_same_zero_eV": -0.98}], "structure": {"about": "In Å, from the slab's nearest atom, with z along the outward normal.", "cell_ang": [[10.788, 0.0, 0.0], [-5.394, 9.343, 0.0], [0.0, 0.0, 31.0]], "adsorbate": ["Sn -1.35 3.89 3.15", "C -4.27 3.79 2.52", "N -3.06 2.99 2.45", "C -3.33 1.65 2.98", "H -4.61 3.97 3.56", "H -5.08 3.26 2.00", "H -4.14 4.74 2.02", "H -2.43 1.03 2.98", "H -4.07 1.16 2.34", "H -3.73 1.68 4.00", "C 1.61 3.27 3.12", "N 0.32 2.85 2.61", "C 0.24 1.41 2.55", "H 1.65 4.35 3.30", "H 2.39 3.03 2.37", "H 1.89 2.76 4.05", "H 0.26 0.92 3.54", "H -0.65 1.08 2.01", "H 1.11 1.02 1.99", "C -2.54 4.50 5.86", "N -1.35 3.98 5.21", "C -0.80 2.84 5.93", "H -2.29 4.87 6.86", "H -2.95 5.34 5.30", "H -3.33 3.75 5.98", "H -0.48 3.15 6.93", "H 0.07 2.45 5.41", "H -1.52 2.02 6.06", "C -2.25 6.77 2.90", "N -1.25 5.81 2.44", "C 0.07 6.42 2.54", "H -3.25 6.34 2.88", "H -2.25 7.64 2.23", "H -2.05 7.14 3.92", "H 0.82 5.79 2.05", "H 0.39 6.61 3.58", "H 0.07 7.38 2.02"], "nearest_atoms_of_the_slab": ["H 0.00 0.00 0.00", "H -5.40 4.70 0.00", "H 1.37 2.35 0.02", "H -4.07 2.33 0.02", "H 1.36 7.02 0.00", "H -1.33 2.33 0.02", "H 0.02 4.69 0.02", "H -2.72 4.70 0.02", "H -1.35 7.05 0.01", "H 2.71 0.01 0.03", "H -6.75 2.35 0.03", "H 0.00 9.36 0.03", "H 2.70 4.68 0.03", "H -4.04 7.02 0.03", "H -2.69 0.02 0.03", "Ru 1.35 0.80 -1.02", "Ru -5.39 3.13 -1.02", "Ru 0.00 7.81 -1.01", "Ru -1.35 0.79 -1.01", "Ru -4.04 5.47 -1.01", "Ru 1.35 5.46 -1.01", "Ru -2.70 7.80 -1.01", "Ru -4.04 0.79 -1.01", "Ru 2.70 3.13 -1.01", "Ru -1.35 5.47 -0.99", "Ru -2.70 3.13 -0.99", "Ru 0.00 3.13 -1.00"]}}, "as_the_other_functionals_relaxed_it": {"rev-vdW-DF2": {"lattice_longer_by_percent": 0.5, "distance_from_its_H_to_Ru_ang": 3.06}, "vdW-DF2": {"lattice_longer_by_percent": 3.6, "distance_from_its_H_to_Ru_ang": 3.24}}, "orbital_levels_from_the_vacuum_eV": {"about": "An empty level within 1.2 eV of the vacuum is left out.", "r²SCAN+rVV10": {"free_adsorbate": {"highest_filled": -4.72}}}, "runs_below": "They are those on the slab with its adsorbate, and any that ran out of memory. The references' had like inputs, and are left out with their warnings. The first steps were stopped after six on purpose, which the DFT code can call a failure.", "run_times": ["run in the DFT code that needed more memory, 2 runs: 44 to 1,475 s each on 8 vCPUs (AMD EPYC, Intel Xeon).", "relaxations with a learned potential, and not DFT (117 atoms): 31 s on one shared H100.", "search for poses with the learned potential PET-MAD-S 1.6.0 and D3 (117 atoms): 1,486 s on 16 vCPUs (AMD EPYC).", "r²SCAN+rVV10 first steps from several poses in the DFT code, 3 runs (117 atoms): 607 to 2,237 s each on 8 vCPUs (AMD EPYC, Intel Xeon).", "r²SCAN+rVV10 relaxation, 5 runs (117 atoms): 88 to 1,255 s each on 8 vCPUs (AMD EPYC, Intel Xeon).", "r²SCAN+rVV10 single point (117 atoms): 1,533 s on 16 vCPUs (Intel Xeon).", "r²SCAN+rVV10 single point, 4 runs (117 atoms): 414 to 1,169 s each on 8 vCPUs (AMD EPYC, Intel Xeon).", "rev-vdW-DF2 relaxation, 2 runs (117 atoms): 351 to 733 s each on 8 vCPUs (AMD EPYC, Intel Xeon).", "rev-vdW-DF2 single point, 2 runs (117 atoms): 66 to 84 s each on 16 vCPUs (AMD EPYC, Intel Xeon).", "vdW-DF2 relaxation, 2 runs (117 atoms): 1,039 to 1,182 s each on 8 vCPUs (Intel Xeon).", "vdW-DF2 single point, 2 runs (117 atoms): 61 to 94 s each on 16 vCPUs (AMD EPYC)."]}